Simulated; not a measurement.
{"formula": "NiRhZn6", "space_group": "Fmmm", "property": "optical response and colour of a metal", "method": {"name": "r²SCAN", "program": "dft", "known_error": "In our tests on 21 metals, its reflectance near 633 nm missed the measured one by 4 percentage points in the median, but by 19 to 28 in copper, TiN and AuAl₂, and in an earlier test by 38 in VN."}, "notes": ["The spectrum is that of independent particles, without local fields or spin–orbit coupling. The free electrons' damping isn't calculated, but taken as 0.1 eV. The transitions between bands are smeared by 0.1 eV, and their lifetimes, which would smooth peaks and dips, are left out.", "A reflectance is a flat surface's at normal incidence, and the colour is that of its mirror reflection in daylight. They and ε are means over polarisations. The film is free-standing and has that mean ε, and the sunlight is AM1.5G. The sphere is far smaller than the wavelength, and a value for a range is a mean over photon energy.", "The lowest plasmon is taken as the first energy at which ε₁ rises through zero with an ε₂ under 2, or under 5 if that zero is sharp. The strongest peak of energy loss can lie far higher. Over 8 eV ε₁ often grazes zero, so the plasmon can be many eV wide, and another zero could have counted. Its energy hasn't been tested against measurement."], "values": {"unscreened_plasma_energy_of_free_electrons_eV": 6.31, "least_unscreened_plasma_energy_over_polarisations_eV": 5.58, "polarisation_of_plasmon_and_onset": "along b", "lowest_plasmon_eV": 14.4, "interband_onset_eV": null, "reflectance_percent": {"450 nm": 52, "550 nm": 59, "633 nm": 66, "650 nm": 67}, "permittivity_at_633_nm": {"ε1": -9.5, "ε2": 15}, "interband_ε2": {"0.5 eV": 93, "0.75 eV": 49, "1 eV": 33, "1.25 eV": 24, "1.5 eV": 18, "2 eV": 14, "3 eV": 12, "5 eV": 8.9}, "plasmonic_quality_−ε1/ε2_at_633_nm": 0.64, "colour_CIELAB": {"L*": 82, "a*": 3, "b*": 7, "C*": 8}, "sunlight_absorbed_by_an_opaque_piece_percent": 30, "daylight_through_a_10_nm_film_percent": 30, "width_of_hyperbolic_range_eV": 0.0, "absorption_of_a_small_sphere_in_water_um2_per_um3": {"400 to 700 nm": 19, "700 to 1350 nm": 3.8}, "mean_interband_ε2_from_800_to_2500_nm": 38}, "structure": {"cell": {"a": 5.482, "b": 7.227, "c": 10.677}, "sites": [["Ni", "4a", 0, 0, 0], ["Rh", "4b", 0, 0, 0.5], ["Zn", "8i", 0, 0, 0.248], ["Zn", "16j", 0.25, 0.25, 0.1187]], "relaxed_in": "r²SCAN", "starting_structure": "a calculated one from the Alexandria database"}, "ground_state": {"method": "r²SCAN", "program": "dft", "energy_above_hull_meV_per_atom": 97, "magnetic_order": "none"}, "notes_on_the_results": {"notes": ["The free electrons' plasma energy is 6.31 eV (5.6 along a, 6.8 along b and 6.5 along c). The plasmon is given for light polarised along b, where the crystal conducts best. With the transitions between bands, the lowest plasmon lies at 14.40 eV, where that polarisation's ε₁ rises through zero and ε₂, with the free electrons' part, is 1.1.", "For light polarised along b, the ε₂ of the transitions between bands is already over 1 at 0.3 eV, the lowest energy that is looked at, so no onset is given. A clear window, in which it stays under 1 just above the plasmon, is looked for only where the plasmon lies under 5 eV.", "At 633 nm, by axis, ε is −3.6 + 21i along a, −17 + 10i along b and −8.1 + 14i along c. Depending on the polarisation, it reflects 58% along a, 79% along b and 62% along c, a contrast of 22 points by the unrounded values.", "The absorption of a small sphere of it in water has no strong, clear peak between 0.5 and 5 eV, but rises to 60 μm² per μm³ by 5 eV. The sphere's plasmon needs ε₁ near −3.5 and a small ε₂.", "From 2.70 eV to 3.37 eV, ε₁ is negative for one polarisation and positive for another. But to count as hyperbolic it has to be larger in size than ε₂ in both, and no such range is 0.05 eV wide. Within that stretch it comes nearest at 3.12 eV, where ε is 1.9 + 15i along a, −3.0 + 11i along b and −3.1 + 12i along c."]}, "run_times": {"this_property": ["r²SCAN single point with independent-particle optics (8 atoms, 512 k-points, 99 bands, k·p interpolation between the k-points): 60 s on 4 vCPUs (AMD EPYC)."]}}